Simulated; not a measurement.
{"formula": "FeCO3", "space_group": "C2/c", "property": "an error bar on a formation energy", "method": {"name": "BEEF-vdW's ensemble, starting from the crystal as relaxed in r²SCAN+U (U = 2.5 eV on Fe)", "program": "VASP 6.6.1", "settings": {"compare": "elements"}, "run_in": "BEEF-vdW", "as_run": ["Energies in BEEF-vdW, by VASP. Each spread is one standard deviation over its ensemble of functionals, with the structures and densities held.", "The crystal was relaxed again in BEEF-vdW, from its ground state's magnetic order, and its volume grew by 4.1%."], "by_quantity": ["formation energy: BEEF-vdW, with its ensemble's spread"], "in_general": "The crystal, its elements and competing phases are relaxed in BEEF-vdW, which has an ensemble of variants (Wellendorff et al., 2012). All variants are GGAs with the same dispersion, so their spread misses shared errors. Of our 124 nonmagnetic compounds, 65% had a measured enthalpy within one spread. BEEF-vdW's formation enthalpies averaged 0.18 eV per atom too shallow for insulators, 0.12 for carbides, nitrides and borides, and about right for intermetallics. VASP gives the energies, their parts, forces and stresses, and ASE makes the ensemble's members from the parts. Our own scripts step the structures to their minima, take differences between phases, and work out the members' spread and shares."}, "notes": ["Energies in BEEF-vdW, by VASP. Each spread is one standard deviation over its ensemble of functionals, with the structures and densities held.", "It wasn't set against any competing phase.", "BEEF-vdW is run without the Hubbard U that the ground state had on Fe, so a partly filled shell's gap may shrink or close.", "All the ensemble's functionals are GGAs, so its spread leaves out what a U or exact exchange would do to d or f electrons with moments. Our 124 test compounds had no moments."], "structure": {"cell": {"a": 8.231, "b": 4.65, "c": 5.779, "beta": 117.69}, "sites": [["Fe", "4c", 0.25, 0.25, 0], ["C", "4e", 0, 0.2483, 0.25], ["O", "4e", 0, 0.5238, 0.25], ["O", "8f", 0.1359, 0.1091, 0.252]], "relaxed_in": "r²SCAN+U (U = 2.5 eV on Fe)", "starting_structure": "a measured one from the Crystallography Open Database"}, "values": {"formation_energy_in_BEEF-vdW_in_eV_per_atom": -1.222, "spread_of_the_formation_energy_over_BEEF-vdW's_ensemble_in_eV_per_atom": 0.173}, "notes_on_the_results": {"notes": ["The crystal was relaxed again in BEEF-vdW, from its ground state's magnetic order, and its volume grew by 4.1%.", "Formation energy: −1.222 eV per atom, with a spread of 0.173, from ferromagnetic bcc Fe (space group Im-3m), graphite (space group P6_3/mmc) and O₂ molecules."], "on_the_method": {"uncertainty_of_the_calculation": {"formation energy": "0.17 eV per atom"}}}, "run_times": {"this_calculation": ["VASP, BEEF-vdW single point, 3 runs (20 atoms, spin-polarised): from 9.8 min (24 k-points, light settings) to 30 min (128 k-points) on 32 vCPUs (AMD EPYC), summing to 62 min.", "The learned potential PET-OMat, finite-difference Hessian to precondition DFT's relaxation (20 atoms): 12 s on 4 vCPUs (Intel Xeon).", "VASP, BEEF-vdW relaxation (20 atoms, 60 k-points, spin-polarised, 6 steps): 27 min on 32 vCPUs (AMD EPYC).", "VASP, BEEF-vdW single point with its error ensemble (20 atoms, 96 k-points, spin-polarised): 17 min on 32 vCPUs (Intel Xeon).", "VASP, BEEF-vdW single point with its error ensemble, 3 runs: from 32 s (4 atoms, 3,872 k-points) to 4.4 min (2 atoms, 1 k-point, spin-polarised) on 16 vCPUs (AMD EPYC), summing to 5.5 min.", "Together these used 58 vCPU-hours."]}}